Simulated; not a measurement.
{"formula": "CaMgGa", "space_group": "Pmmn", "property": "electric field gradients and quadrupole couplings", "method": {"name": "r²SCAN", "program": "dft", "known_error": "In our tests on 74 crystals, 83 quadrupole couplings of various elements lay typically 10% from the measured ones, and within 25% four times in five, though small ones can be far off."}, "notes": ["The gradients are for atoms at rest. Vzz is the tensor's principal value of largest size. A coupling is the size of eQVzz/h, for the isotope's tabulated quadrupole moment Q (Stone, IAEA, INDC(NDS)-0833, 2021)."], "caution": "Some of these results are doubtful; see the notes after them.", "structure": {"origin_choice": 2, "cell": {"a": 4.127, "b": 4.496, "c": 7.955}, "sites": [["Ca", "2a", 0.25, 0.25, 0.1507], ["Mg", "2b", 0.25, 0.75, 0.506], ["Ga", "2a", 0.25, 0.25, 0.7409]], "relaxed_in": "r²SCAN", "starting_structure": "a calculated one from the Alexandria database"}, "values": {"sites": {"Ca": {"Vzz_1e21_V_per_m2": 0.23, "asymmetry": 0.02, "isotope": "43Ca", "quadrupole_coupling_size_MHz": 0.227, "highest_NQR_line_MHz": 0.049}, "Mg": {"Vzz_1e21_V_per_m2": 0.7, "asymmetry": 0.77, "isotope": "25Mg", "quadrupole_coupling_size_MHz": 3.34, "highest_NQR_line_MHz": 0.919}, "Ga": {"Vzz_1e21_V_per_m2": 4.79, "asymmetry": 0.56, "Vzz_axis": "along a", "isotope": "69Ga", "quadrupole_coupling_size_MHz": 19.8, "highest_NQR_line_MHz": 10.4}}}, "ground_state": {"method": "r²SCAN", "program": "dft", "energy_above_hull_meV_per_atom": 0, "magnetic_order": "none"}, "notes_on_the_results": {"notes": ["By Löwdin's projections, Ga's p orbital along the axis of Vzz holds 0.93 electrons, and the two across it 1.14 each on average. These counts move charge from anions to cations, so they compare only between sites with like neighbours, and to about 0.03 electron. In our tests such counts followed large changes of a gradient, but not always those of about 10%.", "At Ca and Mg, a coarser mesh of k-points may change the gradient by up to a quarter, or by 0.04 × 10²¹ V/m² where it is small."]}, "run_times": {"this_property": ["r²SCAN single point with electric field gradients (6 atoms, 2,548 k-points): 10 s on 16 vCPUs (AMD EPYC).", "r²SCAN single point with electric field gradients (6 atoms, 1,274 k-points): 26 s on 4 vCPUs (AMD EPYC).", "r²SCAN single point (6 atoms, 630 k-points): 17 s on 4 vCPUs (AMD EPYC).", "Together these used 5.5 vCPU-minutes."]}}